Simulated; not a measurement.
{"material": "amorphous Si₀.₇Ba₀.₃O₁.₇ on GaN", "family": "amorphous insulators on GaN and silicon carbide", "design": {"channel": "GaN", "host": "Si", "guest": "Ba", "share": 0.3, "nitrogen": 0}, "what": "one cell of amorphous Si₀.₇Ba₀.₃O₁.₇", "formula": "Ba12O68Si28", "method": "Quenched from the melt with the learned potential PET-MAD, which also gave the vibrations, and relaxed with its cell in r²SCAN (our DFT code). The gap with vibrations is from one snapshot, so its difference from the gap at rest is noisy. A gap is at Γ. It passes over one filled level for every 20 anions, and up to as many empty ones that are spread over fewer than ten atoms. The optical permittivity is from r²SCAN in VASP.", "check_against_measurements": {"summary": "Barriers for holes were compared with 18 photoemission values from three groups, mostly of simple oxides on GaN. A change of insulator within one group's values was 0.63 eV off, against 1.03 eV for predicting no change, but among the metal oxides alone it was hardly better than predicting no change. Barriers for electrons failed the same check (1.6 eV off, no better than no change), and oxynitrides, the interface's own dipole and the other properties are unchecked.", "properties": {"barrier for holes": {"bar": "missed, with an error in a change of 0.63 eV, where 0.5 was allowed and predicting no change gives 1.03", "least_change_taken_as_resolved": "0.65 eV"}}, "failed": {"barrier for electrons": "an error in a change of 1.63 eV, against a bar of 0.50 and 1.60 for predicting no change"}}, "known_limit": "Against 12 measured cases on GaN and SiC, ten of this method's conduction edges were within about 0.8 eV, as often high as low. MgO's was about 3 eV too low, and that of an oxide of Al and Ti 1.5 eV too high. So a change in the barrier for electrons between insulators was no better than predicting none.", "caveats": ["By our own rule, a cell is partly crystallised if its cations' strongest Bragg peak is over half a perfect crystal's. Glassy ones have 0.15 to 0.4 of it, and some lie between.", "The hybrid's gaps of these glasses can miss those of real films by about 2 eV either way. Silica's is 9.9 eV against a measured 8.9 (Afanas'ev and Stesmans, 2000), and MgO's barriers on GaN are 2.3 eV for holes and 0.1 for electrons, against a measured 1.2 and 2.8 (Supardan and colleagues, 2019)."], "quench_ps": 14.1, "partly_crystallised": false, "density_g_cm3": 3.497, "optical_permittivity_zz": 2.527, "gap_ev": {"r2scan": 4.943, "hse06": 5.994, "dielectric_dependent_pbe0": 8.16, "dielectric_dependent_pbe0_with_vibrations": 7.792}, "cations": {"Ba": {"anions_around": 6.333, "median_bond_angstrom": 2.77}, "Si": {"anions_around": 4.036, "median_bond_angstrom": 1.641}}, "largest_force_left_ev_angstrom": 0.033, "structure_from_learned_potential": {"lattice_angstrom": [[11.88, 0.0, 0.0], [0.0, 11.88, 0.0], [0.0, 0.0, 11.88]], "sites_fractional": [["Si", 0.9478, 0.6322, 0.3446], ["O", 0.8105, 0.637, 0.3548], ["O", 0.9072, 0.4026, 0.8365], ["Si", 0.038, 0.8, 0.903], ["Ba", 0.7184, 0.4974, 0.814], ["Si", 0.7969, 0.7785, 0.7909], ["O", 0.1303, 0.4138, 0.9085], ["Si", 0.3777, 0.353, 0.4795], ["Si", 0.6264, 0.3965, 0.5014], ["O", 0.1318, 0.0848, 0.6658], ["Ba", 0.2619, 0.9071, 0.6214], ["O", 0.4188, 0.3618, 0.3454], ["O", 0.9952, 0.5132, 0.3842], ["Ba", 0.4564, 0.9143, 0.091], ["Si", 0.4591, 0.9475, 0.807], ["Ba", 0.9219, 0.071, 0.8742], ["Si", 0.0274, 0.0759, 0.5703], ["O", 0.2846, 0.6959, 0.5938], ["Si", 0.4792, 0.233, 0.071], ["O", 0.3409, 0.9253, 0.8783], ["O", 0.8486, 0.8712, 0.526], ["O", 0.278, 0.2601, 0.7313], ["O", 0.6433, 0.5229, 0.449], ["Si", 0.773, 0.0844, 0.1463], ["O", 0.3485, 0.0002, 0.4487], ["O", 0.6108, 0.7048, 0.085], ["Ba", 0.2596, 0.4974, 0.7227], ["O", 0.2008, 0.1053, 0.8757], ["O", 0.712, 0.3764, 0.6012], ["O", 0.879, 0.0126, 0.0851], ["O", 0.654, 0.535, 0.2264], ["O", 0.3061, 0.5203, 0.9738], ["O", 0.1203, 0.9065, 0.8703], ["O", 0.9149, 0.0433, 0.6453], ["Si", 0.5622, 0.587, 0.1356], ["O", 0.8067, 0.797, 0.1138], ["O", 0.6813, 0.7142, 0.7065], ["O", 0.4121, 0.6427, 0.4222], ["O", 0.0429, 0.7867, 0.0381], ["Si", 0.4231, 0.4459, 0.963], ["O", 0.4135, 0.1215, 0.0979], ["O", 0.4997, 0.8178, 0.7858], ["O", 0.5611, 0.2215, 0.96], ["Si", 0.0777, 0.6878, 0.1277], ["Si", 0.8635, 0.9046, 0.1772], ["O", 0.0579, 0.2505, 0.7817], ["O", 0.0155, 0.1865, 0.5017], ["Si", 0.1799, 0.4805, 0.0196], ["O", 0.4971, 0.7942, 0.5666], ["Ba", 0.5832, 0.9562, 0.419], ["O", 0.2261, 0.9755, 0.0608], ["O", 0.1838, 0.714, 0.2046], ["Ba", 0.2193, 0.5255, 0.3209], ["O", 0.3499, 0.2203, 0.4995], ["O", 0.4644, 0.4291, 0.8378], ["Si", 0.9788, 0.8326, 0.5148], ["O", 0.0803, 0.6951, 0.8254], ["O", 0.9916, 0.2652, 0.9961], ["O", 0.665, 0.0585, 0.0617], ["O", 0.7853, 0.579, 0.0269], ["O", 0.5267, 0.5029, 0.0364], ["O", 0.0969, 0.5858, 0.0376], ["Si", 0.3468, 0.1241, 0.397], ["O", 0.6043, 0.7148, 0.3442], ["O", 0.9708, 0.8853, 0.2495], ["O", 0.4344, 0.0202, 0.6998], ["O", 0.1807, 0.4124, 0.1348], ["O", 0.4954, 0.3814, 0.5501], ["Si", 0.7432, 0.706, 0.034], ["Si", 0.5233, 0.2756, 0.3109], ["Si", 0.4096, 0.6806, 0.5543], ["Si", 0.0141, 0.3381, 0.8842], ["O", 0.4511, 0.6213, 0.21], ["O", 0.7734, 0.9016, 0.7328], ["Ba", 0.9457, 0.3793, 0.5665], ["Si", 0.5525, 0.7401, 0.6864], ["O", 0.2808, 0.4372, 0.5102], ["Ba", 0.1991, 0.2001, 0.1073], ["O", 0.7927, 0.2105, 0.1754], ["Ba", 0.1762, 0.9197, 0.2817], ["O", 0.6971, 0.0343, 0.5694], ["O", 0.8738, 0.6701, 0.7418], ["O", 0.4793, 0.1486, 0.3425], ["Ba", 0.8736, 0.4046, 0.1329], ["Si", 0.6818, 0.6009, 0.3458], ["O", 0.0492, 0.5501, 0.6578], ["Si", 0.8004, 0.968, 0.6163], ["O", 0.5438, 0.0073, 0.8959], ["O", 0.9997, 0.7382, 0.4187], ["O", 0.7249, 0.1344, 0.847], ["O", 0.0291, 0.7791, 0.6306], ["O", 0.4247, 0.8321, 0.2886], ["O", 0.2507, 0.1406, 0.3054], ["O", 0.3896, 0.3301, 0.0311], ["Si", 0.4679, 0.71, 0.3149], ["O", 0.9748, 0.6433, 0.2094], ["O", 0.6292, 0.3107, 0.391], ["O", 0.4832, 0.6198, 0.6586], ["Si", 0.6336, 0.1057, 0.9366], ["Si", 0.2226, 0.9781, 0.9279], ["Ba", 0.4985, 0.229, 0.7204], ["O", 0.7581, 0.9804, 0.2414], ["O", 0.5497, 0.2846, 0.1784], ["O", 0.9138, 0.8367, 0.8648], ["Si", 0.0089, 0.6648, 0.7095], ["O", 0.725, 0.7524, 0.9061], ["O", 0.0555, 0.9513, 0.5019], ["Si", 0.1761, 0.181, 0.7589]]}, "structure_after_r2scan": {"lattice_angstrom": [[11.746, -0.272, -0.01], [-0.272, 11.87, -0.194], [-0.01, -0.194, 12.006]], "sites_fractional": [["Si", 0.9506, 0.6346, 0.3369], ["O", 0.8145, 0.6446, 0.355], ["O", 0.9071, 0.3985, 0.8728], ["Si", 0.0366, 0.7927, 0.9013], ["Ba", 0.7244, 0.4914, 0.8162], ["Si", 0.79, 0.7728, 0.7893], ["O", 0.1376, 0.4038, 0.9136], ["Si", 0.3769, 0.3542, 0.4798], ["Si", 0.6277, 0.4047, 0.4992], ["O", 0.1358, 0.0863, 0.6667], ["Ba", 0.2646, 0.9102, 0.623], ["O", 0.4157, 0.3603, 0.3464], ["O", 0.9934, 0.5147, 0.371], ["Ba", 0.4449, 0.9177, 0.0952], ["Si", 0.4603, 0.9491, 0.814], ["Ba", 0.9202, 0.0582, 0.8762], ["Si", 0.032, 0.0736, 0.5713], ["O", 0.2724, 0.6991, 0.5787], ["Si", 0.476, 0.2357, 0.0666], ["O", 0.3395, 0.9288, 0.8835], ["O", 0.85, 0.8608, 0.5269], ["O", 0.2767, 0.2667, 0.7377], ["O", 0.6448, 0.5309, 0.4493], ["Si", 0.7813, 0.0968, 0.1531], ["O", 0.3526, 0.0001, 0.4503], ["O", 0.6099, 0.7067, 0.0875], ["Ba", 0.2531, 0.4971, 0.7231], ["O", 0.2004, 0.1057, 0.8766], ["O", 0.7166, 0.3835, 0.5945], ["O", 0.8882, 0.0256, 0.0946], ["O", 0.6561, 0.5389, 0.226], ["O", 0.3139, 0.5219, 0.9745], ["O", 0.1183, 0.9024, 0.8677], ["O", 0.9176, 0.0413, 0.6443], ["Si", 0.5648, 0.5867, 0.1365], ["O", 0.8058, 0.8105, 0.1045], ["O", 0.6729, 0.7145, 0.7039], ["O", 0.411, 0.6418, 0.4181], ["O", 0.0485, 0.778, 0.0337], ["Si", 0.4271, 0.4451, 0.96], ["O", 0.4082, 0.1231, 0.0932], ["O", 0.4917, 0.8189, 0.784], ["O", 0.5631, 0.2229, 0.9602], ["Si", 0.0811, 0.6831, 0.1224], ["Si", 0.8624, 0.9155, 0.1786], ["O", 0.0523, 0.2438, 0.7877], ["O", 0.0227, 0.1789, 0.4988], ["Si", 0.188, 0.477, 0.0225], ["O", 0.4943, 0.7959, 0.5663], ["Ba", 0.5863, 0.9611, 0.4124], ["O", 0.2172, 0.9781, 0.06], ["O", 0.188, 0.7138, 0.2001], ["Ba", 0.2203, 0.5275, 0.3239], ["O", 0.3516, 0.2203, 0.501], ["O", 0.4701, 0.4322, 0.8357], ["Si", 0.9814, 0.8267, 0.5155], ["O", 0.0748, 0.6881, 0.8204], ["O", 0.9986, 0.2507, 0.0025], ["O", 0.6744, 0.074, 0.0645], ["O", 0.7845, 0.5883, 0.0212], ["O", 0.5336, 0.4985, 0.0368], ["O", 0.0989, 0.5762, 0.0368], ["Si", 0.3485, 0.122, 0.3988], ["O", 0.6075, 0.718, 0.3452], ["O", 0.9649, 0.891, 0.2544], ["O", 0.4385, 0.0253, 0.7125], ["O", 0.191, 0.4147, 0.1375], ["O", 0.4966, 0.3876, 0.5493], ["Si", 0.7397, 0.7125, 0.0292], ["Si", 0.5211, 0.2792, 0.3081], ["Si", 0.4005, 0.683, 0.5485], ["Si", 0.0157, 0.3277, 0.8959], ["O", 0.4518, 0.6158, 0.2102], ["O", 0.7818, 0.8977, 0.7352], ["Ba", 0.9409, 0.3712, 0.5359], ["Si", 0.5441, 0.7413, 0.6845], ["O", 0.2787, 0.4349, 0.5111], ["Ba", 0.19, 0.1974, 0.1178], ["O", 0.8044, 0.2221, 0.192], ["Ba", 0.173, 0.9165, 0.287], ["O", 0.6984, 0.0203, 0.5735], ["O", 0.8642, 0.6635, 0.7384], ["O", 0.4793, 0.1502, 0.3395], ["Ba", 0.8739, 0.4144, 0.116], ["Si", 0.6835, 0.606, 0.3461], ["O", 0.0345, 0.5396, 0.6542], ["Si", 0.803, 0.9585, 0.6169], ["O", 0.5499, 0.0014, 0.9067], ["O", 0.0101, 0.7402, 0.4129], ["O", 0.7293, 0.1374, 0.8495], ["O", 0.0252, 0.7693, 0.6282], ["O", 0.4285, 0.8291, 0.289], ["O", 0.2499, 0.1324, 0.3098], ["O", 0.3886, 0.3278, 0.0217], ["Si", 0.4702, 0.7087, 0.3137], ["O", 0.9733, 0.6449, 0.2027], ["O", 0.6294, 0.3189, 0.3875], ["O", 0.4655, 0.6225, 0.654], ["Si", 0.6382, 0.1102, 0.9402], ["Si", 0.2199, 0.9806, 0.9287], ["Ba", 0.4958, 0.236, 0.7199], ["O", 0.7571, 0.99, 0.241], ["O", 0.5448, 0.2905, 0.1769], ["O", 0.9102, 0.8255, 0.8698], ["Si", 0.0002, 0.6572, 0.7052], ["O", 0.7138, 0.7507, 0.9024], ["O", 0.0605, 0.9468, 0.5074], ["Si", 0.1744, 0.1825, 0.7649]]}, "run_times": ["r²SCAN and HSE06 on the channel's crystal in our DFT code (4 atoms): 11 s on 16 vCPUs (Intel Xeon).", "melt, quench and vibrations of the glass with PET-MAD, 6 runs (108 atoms): 2,152 to 2,339 s each on 4 vCPUs (AMD EPYC).", "r²SCAN relaxation of the glass in our DFT code, 6 runs (108 atoms): 234 to 599 s each on 16 vCPUs (AMD EPYC).", "levels of the glass in our DFT code, once with HSE06 and twice with dielectric-dependent PBE0, 6 runs (108 atoms): 282 to 669 s each on 16 vCPUs (AMD EPYC, Intel Xeon).", "melt and quench of the insulator on the channel with PET-MAD, 10 runs (293 atoms): 601 to 5,399 s each on 16 vCPUs (AMD EPYC, Intel Xeon).", "r²SCAN relaxation of the stack in our DFT code, 10 runs (383 atoms): 411 to 1,844 s each on 16 vCPUs (AMD EPYC, Intel Xeon)."]}